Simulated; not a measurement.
{"formula": "K3Ta2AsS11", "space_group": "Cc", "property": "orbital make-up of the electronic states", "method": {"name": "r²SCAN, with Löwdin's projections of the states", "program": "our DFT code", "known_error": "In our tests on 61 crystals, our DFT code and VASP agreed within 0.05 eV on a centre and 1 point on a share nine times in ten, but another choice of orbitals often changes a share by 10 to 60% of itself, and typically moves a centre by 0.1 eV, or by 0.3 for an early metal's d and 0.7 for a metal's p."}, "notes": ["Our DFT code projects the states on free atoms' orbitals, made orthogonal by Löwdin's method, and our own script averages over energy, so counts and shares are approximate.", "A shell's centre is the mean energy of the middle 80% of its filled states, over all its element's atoms, and its marks are the means around their 10% and 90% points. Its count includes its share of the bonds, so a formally empty shell has one too.", "Energies are from the valence-band top, and states are counted down to −17 eV. A shell may have gaps between its marks, so its centre is a mean and needn't be a level. Weight in a distant band can pull a mark far out, and the centre too.", "The shares of the highest filled and the lowest empty state are means over any states that are degenerate with them. Those within 0.3 eV can differ, since a flatter band nearby can outweigh that state.", "The rest of the states lies in shells that aren't named, such as most elements' outer s, or in no orbital, as between the atoms. Most metals' empty p shells aren't projected on, so their neighbours' counts and shares take in part of that weight.", "These states are calculated without spin–orbit coupling, which would split Ta 5d.", "The remaining notes are on the crystal's structure and ground state.", "The gap in r²SCAN is typically 20 to 30% too narrow, by our tests."], "caution": "The crystal's structure or ground state is in some doubt; see the notes after the results.", "structure": {"cell": {"a": 14.444, "b": 12.679, "c": 9.607, "beta": 99.81}, "sites": [["K", "4a", 0, 0.0661, 0], ["K", "4a", 0.1236, 0.413, 0.7592], ["K", "4a", 0.2455, 0.0709, 0.6598], ["Ta", "4a", 0.1998, 0.23, 0.2801], ["Ta", "4a", 0.3892, 0.2914, 0.098], ["As", "4a", 0.4626, 0.1496, 0.8344], ["S", "4a", 0.0368, 0.1667, 0.6865], ["S", "4a", 0.0974, 0.3024, 0.0721], ["S", "4a", 0.1176, 0.3488, 0.4263], ["S", "4a", 0.1327, 0.0803, 0.3324], ["S", "4a", 0.2048, 0.2047, 0.0263], ["S", "4a", 0.3028, 0.4562, 0.0386], ["S", "4a", 0.3077, 0.4066, 0.2444], ["S", "4a", 0.3315, 0.2506, 0.4795], ["S", "4a", 0.3668, 0.1666, 0.3103], ["S", "4a", 0.4001, 0.3104, 0.844], ["S", "4a", 0.4066, 0.0993, 0.0324]], "relaxed_in": "r²SCAN", "starting_structure": "a measured one from the Crystallography Open Database"}, "values": {"filled_shells": {"K 3p": {"electrons_per_atom": 6.0, "centre_eV": -13.19, "lower_mark_eV": -13.4, "upper_mark_eV": -12.9}, "Ta 5d": {"electrons_per_atom": 3.7, "centre_eV": null, "lower_mark_eV": null, "upper_mark_eV": -1.3}, "As 4s": {"electrons_per_atom": 1.7, "centre_eV": -10.45, "lower_mark_eV": -14.4, "upper_mark_eV": -3.1}, "As 4p": {"electrons_per_atom": 2.8, "centre_eV": null, "lower_mark_eV": null, "upper_mark_eV": -0.8}, "S 3p": {"electrons_per_atom": 4.5, "centre_eV": -2.54, "lower_mark_eV": -5.7, "upper_mark_eV": -0.4}}, "shares_within_0.3_eV_of_the_valence_band_top_percent": {"S 3p": 90, "As 4p": 3, "Ta 5d": 2, "As 4s": 2, "the rest": 3}, "shares_within_0.3_eV_of_the_conduction_band_bottom_percent": {"S 3p": 45, "Ta 5d": 28, "As 4p": 13, "As 4s": 1, "the rest": 14}, "shares_of_the_highest_filled_state_percent": {"S 3p": 86, "As 4p": 5, "As 4s": 4, "Ta 5d": 3, "the rest": 3}, "shares_of_the_lowest_empty_state_percent": {"S 3p": 47, "Ta 5d": 24, "As 4p": 13, "As 4s": 1, "the rest": 16}}, "ground_state": {"method": "r²SCAN", "program": "our DFT code", "energy_above_hull_meV_per_atom": 0, "magnetic_order": "none"}, "notes_on_the_results": {"notes": ["Part of Ta 5d lies far down, among the s bands, which pull its lower mark down to −10.2 eV, and can pull its centre too, which comes out at −3.34 eV, so neither is given as a value.", "Part of As 4p lies far down, among the s bands, which pull its lower mark down to −12.2 eV, and can pull its centre too, which comes out at −4.30 eV, so neither is given as a value.", "The highest energy at which K 3p holds most of the states is −12.85 eV, and the next band begins 0.35 eV above that.", "The remaining notes are on the crystal's structure and ground state.", "Its volume ends 5% larger than in the measured structure from which it began, which is beyond the usual error."]}, "run_times": {"this_property": ["Our DFT code, r²SCAN single point with density of states (34 atoms, 3×3×3 k-mesh, 6×6×6 k-mesh for the density of states): 3.2 min on 16 vCPUs (AMD EPYC)."]}}